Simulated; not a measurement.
{"formula": "Pd2CuZn8", "space_group": "P-1", "property": "optical response and colour of a metal", "method": {"name": "r²SCAN", "program": "dft", "known_error": "In our tests on 21 metals, its reflectance near 633 nm missed the measured one by 4 percentage points in the median, but by 19 to 28 in copper, TiN and AuAl₂, and in an earlier test by 38 in VN."}, "notes": ["The spectrum is that of independent particles, without local fields or spin–orbit coupling. The free electrons' damping isn't calculated, but taken as 0.1 eV. The transitions between bands are smeared by 0.1 eV, and their lifetimes, which would smooth peaks and dips, are left out.", "A reflectance is a flat surface's at normal incidence, and the colour is that of its mirror reflection in daylight. They and ε are means over polarisations. The film is free-standing and has that mean ε, and the sunlight is AM1.5G. The sphere is far smaller than the wavelength, and a value for a range is a mean over photon energy.", "The lowest plasmon is taken as the first energy at which ε₁ rises through zero with an ε₂ under 2, or under 5 if that zero is sharp. The strongest peak of energy loss can lie far higher. Over 8 eV ε₁ often grazes zero, so the plasmon can be many eV wide, and another zero could have counted. Its energy hasn't been tested against measurement."], "values": {"unscreened_plasma_energy_of_free_electrons_eV": 7.47, "least_unscreened_plasma_energy_over_polarisations_eV": 6.86, "polarisation_of_plasmon_and_onset": "in the direction in which the crystal conducts best", "lowest_plasmon_eV": 12.53, "interband_onset_eV": null, "reflectance_percent": {"450 nm": 60, "550 nm": 65, "633 nm": 66, "650 nm": 67}, "permittivity_at_633_nm": {"ε1": -11, "ε2": 15}, "interband_ε2": {"0.5 eV": 82, "0.75 eV": 45, "1 eV": 30, "1.25 eV": 19, "1.5 eV": 12, "2 eV": 15, "3 eV": 11, "5 eV": 5.9}, "plasmonic_quality_−ε1/ε2_at_633_nm": 0.7, "colour_CIELAB": {"L*": 84, "a*": -1, "b*": 4, "C*": 4}, "sunlight_absorbed_by_an_opaque_piece_percent": 24, "daylight_through_a_10_nm_film_percent": 26, "width_of_hyperbolic_range_eV": 0.0, "absorption_of_a_small_sphere_in_water_um2_per_um3": {"400 to 700 nm": 18, "700 to 1350 nm": 2.8}, "mean_interband_ε2_from_800_to_2500_nm": 33}, "structure": {"cell": {"a": 4.633, "b": 4.674, "c": 7.068, "alpha": 96.79, "beta": 90.15, "gamma": 98.62}, "sites": [["Pd", "2i", 0.3698, 0.1822, 0.7228], ["Cu", "1a", 0, 0, 0], ["Zn", "2i", 0.0852, 0.5437, 0.1775], ["Zn", "2i", 0.1748, 0.0871, 0.3576], ["Zn", "2i", 0.2736, 0.6381, 0.5464], ["Zn", "2i", 0.4583, 0.7324, 0.9119]], "relaxed_in": "r²SCAN", "starting_structure": "a calculated one from the Alexandria database"}, "ground_state": {"method": "r²SCAN", "program": "dft", "energy_above_hull_meV_per_atom": 39, "magnetic_order": "none"}, "notes_on_the_results": {"notes": ["The free electrons' plasma energy is 7.47 eV (8.0 at 28° from c, 7.5 at 34° from b and 6.9 at 8° from a). The plasmon is given for light polarised in the direction in which the crystal conducts best. With the transitions between bands, the lowest plasmon lies at 12.53 eV, where that polarisation's ε₁ rises through zero and ε₂, with the free electrons' part, is 1.4.", "Up to 8 eV, the mean ε₂ of the transitions between bands has a local peak of 15 at 2.1 eV. For light polarised in the direction in which the crystal conducts best, the ε₂ of the transitions between bands is already over 1 at 0.3 eV, the lowest energy that is looked at, so no onset is given. A clear window, in which it stays under 1 just above the plasmon, is looked for only where the plasmon lies under 5 eV.", "At 633 nm, depending on the polarisation, the reflectance runs from 64 to 68%, a contrast of 4 points.", "The absorption of a small sphere of it in water has no strong, clear peak between 0.5 and 5 eV, but rises to 91 μm² per μm³ by 5 eV. The sphere's plasmon needs ε₁ near −3.5 and a small ε₂."]}, "run_times": {"this_property": ["r²SCAN single point with independent-particle optics (11 atoms, 420 k-points, 210-point k-mesh for the optics, 136 bands, k·p interpolation between the k-points): 69 s on 16 vCPUs (AMD EPYC)."]}}